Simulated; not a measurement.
{"formula": "Gd4Zr3O12", "space_group": "P-1", "property": "electric field gradients and quadrupole couplings", "method": {"name": "r²SCAN", "program": "dft", "known_error": "In our tests on 74 crystals, none a known magnet or with a U, 83 quadrupole couplings lay typically 10% from the measured ones, but small ones can be far off, and in four salts with nearly degenerate d orbitals Fe's Mössbauer splittings were mostly 1.6 to 3 times too large."}, "notes": ["The gradients are for atoms at rest. Vzz is the tensor's principal value of largest size. A coupling is the size of eQVzz/h, for the isotope's tabulated quadrupole moment Q (Stone, IAEA, INDC(NDS)-0833, 2021). A site's number counts its element's sites in the structure's order.", "Spin–orbit coupling is left out, which can move the gradients at and beside Gd. In our tests it moved some heavy elements' by next to nothing, and Bi's in Bi₂Se₃ by over half.", "The gradient at Gd1 and Gd2 is less sure than the known error says: in our tests on three metals, Gd's was 0.4 to 1.6 times the measured one.", "The gradients are those of the magnetic state, whose order, uneven filling of the orbitals or slight distortion can give a site a gradient or an asymmetry that the structure's symmetry forbids. Where it makes a site's atoms differ, the largest is given. An NQR line leaves out the hyperfine field of that order, which would split it.", "The remaining notes are on the crystal's structure and ground state.", "The gap in r²SCAN is typically 20 to 30% too narrow, by our tests.", "r²SCAN can choose the wrong magnetic order, or give one to a crystal that really has none."], "caution": "Some of these results are doubtful; see the notes after them.", "values": {"sites": {"Gd1": {"Vzz_1e21_V_per_m2": -14.6, "asymmetry": 0.21, "isotope": "155Gd", "quadrupole_coupling_size_MHz": 447, "highest_NQR_line_MHz": 225}, "Gd2": {"Vzz_1e21_V_per_m2": -14.0, "asymmetry": 0.43, "isotope": "155Gd", "quadrupole_coupling_size_MHz": 430, "highest_NQR_line_MHz": 221}, "Zr1": {"Vzz_1e21_V_per_m2": 13.8, "asymmetry": 0.62, "isotope": "91Zr", "quadrupole_coupling_size_MHz": 58.6, "highest_NQR_line_MHz": 16.5}, "Zr2": {"Vzz_1e21_V_per_m2": 9.35, "asymmetry": 0.98, "isotope": "91Zr", "quadrupole_coupling_size_MHz": 39.8, "highest_NQR_line_MHz": 10.6}, "O1": {"Vzz_1e21_V_per_m2": 1.88, "asymmetry": 0.55, "Vzz_axis": "at 60° to its shortest bond (to Zr)", "isotope": "17O", "quadrupole_coupling_size_MHz": 1.16, "highest_NQR_line_MHz": 0.331}, "O2": {"Vzz_1e21_V_per_m2": 1.44, "asymmetry": 0.41, "Vzz_axis": "at 24° to its shortest bond (to Zr)", "isotope": "17O", "quadrupole_coupling_size_MHz": 0.891, "highest_NQR_line_MHz": 0.259}, "O3": {"Vzz_1e21_V_per_m2": 2.09, "asymmetry": 0.11, "Vzz_axis": "at 29° to its shortest bond (to Zr)", "isotope": "17O", "quadrupole_coupling_size_MHz": 1.3, "highest_NQR_line_MHz": 0.388}, "O4": {"Vzz_1e21_V_per_m2": -1.99, "asymmetry": 0.48, "Vzz_axis": "at 22° to its shortest bond (to Zr)", "isotope": "17O", "quadrupole_coupling_size_MHz": 1.23, "highest_NQR_line_MHz": 0.355}, "O5": {"Vzz_1e21_V_per_m2": 1.85, "asymmetry": 0.79, "Vzz_axis": "at 43° to its shortest bond (to Zr)", "isotope": "17O", "quadrupole_coupling_size_MHz": 1.15, "highest_NQR_line_MHz": 0.314}, "O6": {"Vzz_1e21_V_per_m2": -1.76, "asymmetry": 0.99, "isotope": "17O", "quadrupole_coupling_size_MHz": 1.09, "highest_NQR_line_MHz": 0.288}}}, "structure": {"cell": {"a": 6.37, "b": 6.435, "c": 6.637, "alpha": 99.89, "beta": 98.14, "gamma": 99.83}, "sites": [["Gd", "2i", 0.3004, 0.1345, 0.6091], ["Gd", "2i", 0.3849, 0.6998, 0.8666], ["Zr", "1a", 0, 0, 0], ["Zr", "2i", 0.1525, 0.601, 0.3321], ["O", "2i", 0.0152, 0.6806, 0.8765], ["O", "2i", 0.0785, 0.9068, 0.2992], ["O", "2i", 0.1688, 0.4316, 0.5743], ["O", "2i", 0.312, 0.0637, 0.9406], ["O", "2i", 0.4078, 0.8094, 0.5629], ["O", "2i", 0.4126, 0.5842, 0.1814]], "relaxed_in": "r²SCAN", "starting_structure": "a guess, made by putting other elements into another crystal's structure, and relaxing or resizing it with learned potentials"}, "ground_state": {"method": "r²SCAN", "program": "dft", "energy_above_hull_meV_per_atom": 0, "magnetic_order": "antiferromagnetic", "kind_of_order_is_decided_in_this_method": false}, "notes_on_the_results": {"notes": ["By Löwdin's projections, O1's p orbital along the axis of Vzz holds 1.65 electrons, and the two across it 1.68 each on average; O3's p orbital along the axis of Vzz holds 1.64 electrons, and the two across it 1.68 each on average; O4's p orbital along the axis of Vzz holds 1.67 electrons, and the two across it 1.66 each on average. These counts move charge from anions to cations, so they compare only between sites with like neighbours, and to about 0.03 electron. So small an imbalance says little about the gradient.", "Where the asymmetry is near 1, Vzz's sign and axis say little.", "The remaining notes are on the crystal's structure and ground state.", "Learned potentials relaxed some other structures of this formula and put them higher, and DFT didn't calculate them, so one may still be lower.", "The magnetic order is undecided, since the lowest states are too close to rank with confidence."]}, "run_times": {"this_property": ["r²SCAN single point with electric field gradients (38 atoms, 84 k-points, spin-polarised): 2.5 min on 16 vCPUs (AMD EPYC).", "r²SCAN single point (38 atoms, 84 k-points, spin-polarised): 91 s on 16 vCPUs (AMD EPYC).", "Together these used 64 vCPU-minutes."]}}